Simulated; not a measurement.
{"formula": "La2Ru2Zn2C", "space_group": "C2/m", "property": "electric field gradients and quadrupole couplings", "method": {"name": "r²SCAN", "program": "dft", "known_error": "In our tests on 74 crystals, 83 quadrupole couplings of various elements lay typically 10% from the measured ones, and within 25% four times in five, though small ones can be far off."}, "notes": ["The gradients are for atoms at rest. Vzz is the tensor's principal value of largest size. A coupling is the size of eQVzz/h, for the isotope's tabulated quadrupole moment Q (Stone, IAEA, INDC(NDS)-0833, 2021)."], "caution": "Some of these results are doubtful; see the notes after them.", "structure": {"cell": {"a": 10.872, "b": 4.121, "c": 7.531, "beta": 127.16}, "sites": [["La", "4i", 0.4338, 0, 0.7096], ["Ru", "4i", 0.196, 0, 0.0675], ["Zn", "4i", 0.1427, 0, 0.6853], ["C", "2a", 0, 0, 0]], "relaxed_in": "r²SCAN", "starting_structure": "a calculated one from the Alexandria database"}, "values": {"sites": {"La": {"Vzz_1e21_V_per_m2": 7.29, "asymmetry": 0.44, "Vzz_axis": "at 82° to its shortest bond (to C)", "isotope": "139La", "quadrupole_coupling_size_MHz": 36.3, "highest_NQR_line_MHz": 7.63}, "Ru": {"Vzz_1e21_V_per_m2": 3.3, "asymmetry": 0.88, "isotope": "101Ru", "quadrupole_coupling_size_MHz": 36.8, "highest_NQR_line_MHz": 9.92}, "Zn": {"Vzz_1e21_V_per_m2": 4.35, "asymmetry": 0.96, "isotope": "67Zn", "quadrupole_coupling_size_MHz": 12.8, "highest_NQR_line_MHz": 3.42}, "C": {"Vzz_1e21_V_per_m2": -2.87, "asymmetry": 0.33}}}, "ground_state": {"method": "r²SCAN", "program": "dft", "energy_above_hull_meV_per_atom": 29, "magnetic_order": "none"}, "notes_on_the_results": {"notes": ["At Ru, Zn and C, a coarser mesh of k-points may change the gradient by up to a quarter, or by 0.04 × 10²¹ V/m² where it is small.", "Where the asymmetry is near 1, Vzz's sign and axis say little."]}, "run_times": {"this_property": ["r²SCAN single point with electric field gradients, 2 runs (7 atoms): 18 s (1,512 k-points) and 29 s (3,200 k-points) on 16 vCPUs (AMD EPYC)."]}}